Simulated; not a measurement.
{"formula": "C20H22N4O6S2", "space_group": "P-1", "property": "effective masses", "method": {"name": "r²SCAN+rVV10 without spin–orbit coupling or phonons, as the bare bands' conductivity masses, averaged over each edge's carriers at 300 K", "program": "The DFT code and BoltzTraP2 26.3.1"}, "notes": ["A carrier's mass is the harmonic mean over directions.", "The distance to the next band is the least at one k-point, among the states within 0.1 eV of the edge.", "A density-of-states mass gives the effective density of states at 300 K, and can lie under the conductivity mass where a band isn't parabolic.", "Values are capped at 50 mₑ. A heavier mass is only rough, and the interpolation's noise can make it far too light.", "Coordinates of k are in the reciprocal axes of the conventional cell."], "caution": "Some of these results are doubtful; see the notes after them.", "values": {"electron_mass_mₑ": 16, "electron_masses_by_direction_mₑ": {"at 11° from b": 6.5, "at 13° from the normal to the bc plane": 32, "normal to the ab plane": "over 50"}, "electron_density_of_states_mass_mₑ": 9.3, "effective_density_of_conduction_states_at_300_K_per_cm3": 7.1e+20, "conduction_bottom_at": "Γ", "distance_to_the_next_conduction_band_eV": 0.37, "hole_mass_mₑ": "over 50", "hole_masses_by_direction_mₑ": {"at 24° from the normal to the bc plane": "over 50", "at 6° from [1−11]": "over 50", "at 22° from b": "over 50"}, "hole_density_of_states_mass_mₑ": 23, "effective_density_of_valence_states_at_300_K_per_cm3": 2.7e+21, "valence_top_at": "zone-boundary point k = (0.5, 0, 0.5)", "distance_to_the_next_valence_band_eV": 0.39}, "structure": {"cell": {"a": 6.239, "b": 7.94, "c": 11.321, "alpha": 72.42, "beta": 82.5, "gamma": 84.44}, "sites": [["C", "2i", 0.0502, 0.2122, 0.1288], ["C", "2i", 0.057, 0.3167, 0.9045], ["C", "2i", 0.1286, 0.7721, 0.0873], ["C", "2i", 0.1337, 0.8767, 0.8635], ["C", "2i", 0.1469, 0.31, 0.0126], ["C", "2i", 0.1833, 0.2272, 0.4613], ["C", "2i", 0.2227, 0.7633, 0.2036], ["C", "2i", 0.224, 0.8689, 0.9711], ["C", "2i", 0.336, 0.4094, 0.0059], ["C", "2i", 0.3981, 0.6938, 0.6003], ["H", "2i", 0.0474, 0.2001, 0.5339], ["H", "2i", 0.122, 0.207, 0.2119], ["H", "2i", 0.1295, 0.3917, 0.814], ["H", "2i", 0.1432, 0.3435, 0.3849], ["H", "2i", 0.2084, 0.9534, 0.7739], ["H", "2i", 0.2383, 0.1125, 0.4286], ["H", "2i", 0.2512, 0.6635, 0.5705], ["H", "2i", 0.3672, 0.9391, 0.9646], ["H", "2i", 0.3784, 0.8176, 0.6248], ["H", "2i", 0.4493, 0.5842, 0.6778], ["H", "2i", 0.4447, 0.8609, 0.2639], ["O", "2i", 0.1498, 0.676, 0.3074], ["O", "2i", 0.3921, 0.86, 0.1824], ["O", "2i", 0.467, 0.1093, 0.6249], ["N", "2i", 0.4059, 0.41, 0.1134], ["N", "2i", 0.428, 0.4983, 0.893], ["S", "2i", 0.3996, 0.2817, 0.5294]], "relaxed_in": "r²SCAN+rVV10", "starting_structure": "a measured one from the Crystallography Open Database"}, "ground_state": {"method": "r²SCAN+rVV10", "program": "dft", "energy_above_hull_meV_per_atom": 259, "magnetic_order": "none"}, "notes_on_the_results": {"notes": ["Electrons, whose edge lies at Γ: 6.45 mₑ at 11° from b, 32.4 at 13° from the normal to the bc plane and 3500 normal to the ab plane, with a harmonic mean of 16.1. Their density-of-states mass, with all bands and valleys, is 9.27 mₑ. At the edge's own wavevector, the next band lies 0.63 eV higher. Among the states within 0.1 eV of the edge, that vertical distance falls to about 0.37 eV.", "Holes, whose edge lies at the zone-boundary point k = (0.5, 0, 0.5): 180 mₑ at 24° from the normal to the bc plane, 400 at 6° from [1−11] and 2900 at 22° from b, with a harmonic mean of 360. Their density-of-states mass, with all bands and valleys, is 22.6 mₑ. At the edge's own wavevector, the next band lies 0.41 eV lower. Among the states within 0.1 eV of the edge, that vertical distance falls to about 0.39 eV.", "HSE06 puts the valence top at zone-boundary point k = (0.5, 0.5, 0), so the holes' masses may differ from these.", "The gap of these bands, 1.77 eV, is well under HSE06's with spin–orbit coupling, 3.12, so their edges may be other states than the real ones, or have other shapes.", "The remaining notes are on the crystal's structure and ground state.", "In our tests on crystals of molecules, so narrow a gap in r²SCAN+rVV10 was typically 25 to 40% narrower than HSE06's, which may itself be too narrow."], "on_the_method": {"known_error": "We have no test on crystals of molecules or on bands as narrow as its electrons' and holes', whose masses depend strongly on the functional, and whose real carriers often hop as small polarons."}}, "run_times": {"this_property": ["r²SCAN+rVV10 single point with band energies, 5 runs (54 atoms, 24 k-points): from 9 s (bands at 1 k-point) to 97 s (bands at 320 k-points) on 16 vCPUs, summing to 3.1 min.", "BoltzTraP2, band interpolation and Boltzmann transport (54 atoms, 4 bands, 114 irreducible k-points): 3 s on 4 vCPUs (AMD EPYC).", "Together these used 50 vCPU-minutes."]}}